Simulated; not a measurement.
{"material": "amorphous Sb₁₉Te₄₇S₃₄", "nominal_atomic_percent": {"S": 34.0, "Sb": 19.0, "Te": 47.0}, "how_its_cells_were_made": "A learned potential (a NEP) cooled 6 melts of about 100 atoms (starting temperature 1200 K) at 0.7 K/ps, under 0.3 GPa, and another, PET-MAD, annealed them. VASP, in r²SCAN+rVV10 without spin, then relaxed each glass's atoms and volume at 0 K. The melts were cooled under a load, which was chosen to bring six trial glasses near their measured densities. So fast a quench leaves more disorder than a real glass has, and the composition may really crystallise or unmix.", "cell": "Number 3 of 5. One cell's values scatter about the glass's.", "atoms_in_the_cell": {"S": 35, "Sb": 20, "Te": 48}, "structure": {"method": "A learned potential's quench, last relaxed in r²SCAN+rVV10 by our DFT code.", "cubic_cell_side_angstrom": 14.871, "positions_angstrom": {"S": [[6.51, 8.96, 14.01], [13.84, 2.27, 8.16], [1.17, 4.46, 6.55], [9.01, 13.36, 2.49], [11.68, 11.02, 2.58], [14.16, 7.57, 6.42], [11.65, 14.53, 0.14], [2.16, 7.19, 4.5], [3.81, 13.19, 13.02], [0.1, 0.72, 1.46], [8.72, 7.74, 1.61], [9.89, 7.3, 13.21], [12.06, 0.08, 3.75], [6.76, 0.54, 1.42], [7.73, 13.69, 6.07], [4.43, 6.62, 7.45], [8.58, 10.45, 4.34], [1.26, 3.61, 3.02], [12.44, 10.47, 6.15], [0.3, 7.32, 11.11], [9.65, 10.8, 14.51], [0.08, 1.09, 5.26], [0.12, 12.67, 4.37], [11.22, 7.79, 4.13], [3.64, 7.92, 10.49], [1.59, 3.83, 9.88], [1.17, 10.86, 10.97], [1.46, 10.31, 2.03], [12.7, 9.42, 13.07], [12.31, 4.72, 6.33], [0.46, 12.3, 7.9], [6.87, 3.01, 13.61], [2.07, 9.38, 7.68], [6.26, 12.33, 0.24], [3.74, 1.76, 14.57]], "Sb": [[13.49, 13.57, 1.5], [10.29, 12.24, 4.23], [6.67, 11.91, 4.78], [3.75, 5.56, 5.36], [13.47, 12.71, 6.32], [1.97, 8.84, 12.1], [2.03, 2.58, 5.11], [0.04, 10.07, 8.91], [5.87, 0.73, 13.95], [2.28, 7.1, 8.55], [13.04, 7.09, 12.38], [2.23, 14.57, 14.45], [10.33, 0.54, 2.05], [0.09, 5.8, 4.75], [7.73, 6.86, 14.42], [10.82, 8.71, 0.15], [13.06, 9.47, 3.93], [13.94, 2.11, 3.24], [7.65, 10.21, 0.99], [11.75, 7.18, 6.45]], "Te": [[4.71, 5.73, 1.41], [5.96, 2.36, 6.22], [8.25, 9.55, 8.01], [4.14, 11.42, 0.88], [3.2, 14.13, 10.87], [12.38, 3.14, 0.39], [3.03, 13.6, 2.15], [5.14, 5.15, 10.83], [2.14, 2.77, 12.03], [6.12, 2.64, 2.35], [14.69, 1.33, 12.46], [11.69, 7.47, 9.91], [7.49, 6.49, 10.72], [5.65, 10.59, 11.09], [3.23, 13.75, 6.12], [8.18, 6.79, 8.05], [5.73, 10.15, 6.85], [14.47, 9.79, 0.19], [2.49, 0.85, 7.93], [4.91, 0.38, 4.46], [8.4, 4.29, 2.11], [6.25, 2.64, 11.23], [14.59, 12.42, 13.97], [14.75, 6.67, 1.27], [7.96, 12.14, 11.81], [9.43, 12.92, 7.79], [3.07, 5.82, 13.82], [8.13, 14.1, 9.98], [12.18, 5.52, 1.76], [1.33, 10.55, 4.43], [10.35, 9.82, 10.63], [3.11, 7.98, 1.17], [14.05, 4.1, 9.74], [14.75, 14.19, 10.56], [10.82, 1.72, 11.87], [11.81, 11.94, 9.7], [10.92, 3.64, 4.71], [5.2, 1.12, 8.53], [8.81, 2.67, 8.18], [4.91, 9.52, 3.02], [0.63, 4.6, 14.2], [10.31, 1.37, 6.24], [8.37, 5.19, 4.71], [10.66, 3.74, 10.03], [5.94, 6.9, 3.99], [4.63, 12.03, 9.09], [9.77, 3.0, 14.09], [12.61, 0.42, 9.11]]}}, "density": {"method": "The volume that VASP's r²SCAN+rVV10 gave after the learned potential's quench.", "known_error": "It was about 4% under the measured density in 32 chalcogenide glasses and films.", "g_per_cm3": 4.89}, "thermal_conductivity": {"method": "Calculated by the harmonic theory of Allen and Feldman, in r²SCAN+rVV10 without spin, by our plane-wave PAW DFT code. That relaxed the cell's atoms again at its volume, to 0.003 eV/Å, and found its force constants by perturbation theory, at 300 eV and Γ. They were interpolated to 4×4×4 wavevectors. The long-ranged forces of the Born charges are left out in this cell, where the filled and empty levels at that k-point, which may be a defect's, lie within 0.5 eV, and the levels there are smeared by 0.05 eV. A mode's diffusivity sums its couplings to the others by the heat flux, and we gave that sum's delta function a Gaussian's standard deviation of 0.33 meV, which is four spacings of the lower half of the modes. The modes have Bose–Einstein statistics, and the structure is frozen at every temperature. Anharmonicity, the long free paths of sound waves, any electrons' heat and a film's interfaces are left out.", "known_error": "It usually reads low, and it failed its check on changes. For about 35 chalcogenide glasses and films at room temperature, it gave a median of about 0.75 of the measured value, and 0.6 to 1.15 for eight in ten. Most bulk selenides read about 0.7, as did Ge₂Sb₂Te₅, the best-measured film, while one laboratory's films and two Te-rich glasses mostly read high. It followed the changes among bulk Ge–Ga–Se glasses, but among like tellurides it did worse than assuming none. Other temperatures are unchecked, and many such glasses soften or crystallise below 600 K.", "cautions": ["Some of these results are doubtful; see the notes after them."], "at_300_k_w_per_m_k": 0.144, "along_x_y_and_z_at_300_k_w_per_m_k": [0.152, 0.138, 0.142], "by_temperature_w_per_m_k": {"100 K": 0.133, "150 K": 0.139, "200 K": 0.142, "250 K": 0.143, "300 K": 0.144, "400 K": 0.145, "500 K": 0.145, "600 K": 0.146}, "notes_on_the_results": {"cautions": ["In this cell, some interpolated modes away from Γ are imaginary, and are left out."]}}, "notes_on_the_results": {"remarks": ["One melt gave no relaxation. The relaxation stalled."]}, "run_times": ["r²SCAN+rVV10 relaxation, perturbation theory and Allen–Feldman sums in our DFT code (103 atoms): 1,015 s on 16 vCPUs (AMD EPYC)."]}